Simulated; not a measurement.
{"series": "Guests making the same hops into vacancies of amorphous Ta₇₅Si₂₅, in which only the guest changes", "guest": "Pd", "host": "amorphous Ta₇₅Si₂₅", "what": "One Pd atom on a site of Ta, hopping into a vacancy of that site's element beside it. A real glass needn't diffuse by vacancies, which can close up, above all when it's warm.", "method": "Plane-wave PAW DFT in our DFT code, in neutral cells at the host's own lattice, with a Gaussian smearing of 0.1 eV and no vibrational terms. r²SCAN relaxed the atoms to about 0.025 eV/Å, and ran climbing-image elastic bands to 0.06, at the one k-point (¼, ¼, ¼) and without the program's default test that a top has only one unstable direction. Its energies are single points with a search for lower electronic states, on a shifted 2×2×2 mesh, with a smooth cutoff centred on 510 eV, and are extrapolated to no smearing. PBEsol and RPBE have the same structures, scaled to the host's volume in that functional, with no relaxation or search of their own, so a very low barrier can come out negative. They start from r²SCAN's state, or for a foreign guest from V to Ni afresh, with a moment on it.", "search": "The learned potential PET-MAD-S 1.6 tried 24 random vacancies, each with up to three of its nearest like atoms. 19 stayed open at both ends of a hop with a barrier, and each took its easiest such hop. r²SCAN ran 12 of them for the host's own atom, and these are among those that it confirmed. So they aren't a fair sample of all its sites, and probably favour that atom over a guest. A guest starts from that atom's band. The potential also relaxed three bowed paths for it, and r²SCAN ran the lowest that went another way, if that was about as low. Other neighbours' hops, and the vacancy's way back round the guest, weren't tried.", "definitions": "The substitution energy is that of exchanging a host atom for the guest, with both elements as reservoirs. It and the binding count from any lower state to which the host relaxed once its atom was put back (host_settled_by_eV). A vacancy's formation energy is against its own element too. The binding is positive where the guest makes the vacancy cheaper to form. The barrier is the path's top over its start. The activation over the host's own atom is the guest's barrier, less that atom's on the same hop and less the binding. An element's reference is its crystal, relaxed in each functional: face-centred cubic Pd (μB an atom: 0.4 in r²SCAN, 0.2 in PBEsol, 0.4 in RPBE, though the real metal is no magnet); body-centred cubic Ta. A rate is (kT/h) exp(−barrier/kT), with that prefactor assumed, for a guest that is already at the start. It ignores the hop back, and so is no rate of diffusion. Neighbours lie within 0.45 Å of the sum of the two covalent radii. Charges and volumes are Bader's, and are null where the program warned of unstable basins at or beside the guest, and for Be, whose charges proved erratic. Moments are Hirshfeld's, and in a host that is otherwise no magnet a small one on the cell alone may be an artefact. atoms_near lists those within 3.6 Å of the guest, by their x, y and z from it in Å. band is at the one k-point, and gives each image's distance of the guest from its start in Å, and its energy in eV. Of the other bands, an unfinished one was usually stopped as too high, so its top is no saddle, and one to no well ends under 0.05 eV below its top. band's_warnings are the program's own codes. estimated_change_at_a_relaxed_volume_eV comes from the pressures and the bulk modulus, and isn't included in any value.", "lab_check": "This sort of host hasn't been checked. In metallic glasses, changes between guests in the main method's mean activation over the host's own atom missed those in measured activation energies of diffusion by 105% of their size.", "known_errors": "Sites differ, and one guest's barriers in one host scatter by a median 60% of their mean. A missed path leaves a barrier too high. Twice as many bowed paths from another seed moved 48 barriers by a mean of 0.000 eV (0.0% of their mean size). Going from the one k-point to the mesh moved 1309 barriers of voids and vacancies by a mean of 0.05 eV (5% of their mean size), and a 3×3×3 mesh then moved 16 voids' barriers by a mean of 0.02 eV (1% of their mean size). VASP's r²SCAN, on the same structures, differed from 23 barriers by a mean of 0.005 eV (0.5% of their mean size). The test of a top's order left 13 voids' barriers unchanged, 12 of them in metallic glasses. Three more, in trial cells of nitrides, gave no comparison, as the repeat found a lower start. No larger cell was tried.", "the_host": {"cells": "3 periodic cells with no surface, chosen from four or five for a low energy and no strong Bragg peak, though so small a cell can be partly ordered or demixed. Learned potentials quenched them from the melt (NEP89, under 1 GPa, at about 4 and 60 K/ps). The learned PET-MAD-S 1.6 annealed each briefly and kept whichever of 770 or more local disturbances, swaps of unlike atoms among them, lowered it, and r²SCAN relaxed it to about zero stress. Such a glass can still settle further, and a deposited film can be more porous, less pure or crystalline.", "atoms_in_a_cell": {"Si": 25, "Ta": 75}, "in_r²SCAN_without_spin": {"density_g_cm3": 13.92, "one_cell's_rough_bulk_modulus_GPa": 210, "states_at_the_Fermi_level_per_eV_and_atom": 0.59, "mean_Bader_charges_e": {"Si": -1.31, "Ta": 0.44}}}, "over_the_hops": {"on_Ta_sites": {"substitution_energy_eV": {"count": 4, "mean": {"r²SCAN": -0.33, "PBEsol": -0.51, "RPBE": -0.36}, "r²SCAN's_range": [-0.71, 0.1], "r²SCAN's_standard_error": 0.21, "methods'_agreement_beyond_0.05_eV": {"on_each_member's_sign": {"agree": 2, "disagree": 1, "too_close_to_tell": 1}, "on_each_pair's_order": {"agree": 6, "disagree": 0}}}, "binding_to_the_vacancy_eV": {"count": 4, "mean": {"r²SCAN": 0.19, "PBEsol": 0.14, "RPBE": 0.2}, "r²SCAN's_range": [-0.04, 0.49], "r²SCAN's_standard_error": 0.13, "methods'_agreement_beyond_0.05_eV": {"on_each_member's_sign": {"agree": 2, "disagree": 0, "too_close_to_tell": 2}, "on_each_pair's_order": {"agree": 5, "disagree": 0, "too_close_to_tell": 1}}}, "barrier_eV": {"count": 4, "mean": {"r²SCAN": 0.71, "PBEsol": 0.67, "RPBE": 0.64}, "r²SCAN's_range": [0.45, 0.9], "r²SCAN's_standard_error": 0.1, "methods'_agreement_beyond_0.05_eV": {"on_each_member's_sign": {"agree": 4, "disagree": 0}, "on_each_pair's_order": {"agree": 6, "disagree": 0}}}, "activation_over_the_host's_own_atom_eV": {"count": 4, "mean": {"r²SCAN": 0.04, "PBEsol": 0.13, "RPBE": -0.01}, "r²SCAN's_range": [-0.36, 0.67], "r²SCAN's_standard_error": 0.23, "methods'_agreement_beyond_0.05_eV": {"on_each_member's_sign": {"agree": 3, "disagree": 1}, "on_each_pair's_order": {"agree": 6, "disagree": 0}}}}}, "hops": [{"hop": 1, "cell": 1, "between_sites_of": "Ta", "barrier_eV": {"r²SCAN": 0.71, "PBEsol": 0.64, "RPBE": 0.62}, "end_over_start_eV": {"r²SCAN": 0.2, "PBEsol": 0.08, "RPBE": 0.13}, "substitution_energy_eV": {"r²SCAN": -0.71, "PBEsol": -0.87, "RPBE": -0.68}, "binding_to_the_vacancy_eV": {"r²SCAN": -0.04, "PBEsol": -0.11, "RPBE": 0.01}, "activation_over_the_host's_own_atom_eV": {"r²SCAN": 0.67, "PBEsol": 0.73, "RPBE": 0.54}, "barrier_of_the_host's_own_atom_eV": {"r²SCAN": 0.08, "PBEsol": 0.02, "RPBE": 0.08}, "vacancy's_formation_energy_with_no_guest_eV": {"r²SCAN": 2.82, "PBEsol": 2.83, "RPBE": 2.61}, "log10_of_the_hop's_rate_per_s": {"100 °C": {"r²SCAN": 3.2, "PBEsol": 4.3, "RPBE": 4.5, "spread": 1.3}, "400 °C": {"r²SCAN": 7.8, "PBEsol": 8.4, "RPBE": 8.5, "spread": 0.7}}, "in_r²SCAN": {"with_no_vacancy": {"distance_from_the_site_Å": 0.0, "neighbours": {"Si": {"count": 2, "shortest_Å": 2.49, "mean_Å": 2.49}, "Ta": {"count": 10, "shortest_Å": 2.63, "mean_Å": 2.93}}, "charge_e": -1.27, "volume_Å³": 18.4, "moment_μB": 0.0}, "at_the_start": {"neighbours": {"Si": {"count": 2, "shortest_Å": 2.46, "mean_Å": 2.48}, "Ta": {"count": 9, "shortest_Å": 2.64, "mean_Å": 2.96}}, "charge_e": -1.16, "volume_Å³": 20.0, "moment_μB": 0.0, "atoms_near": "Si -0.53 -1.79 -1.60; Si -1.51 1.98 0.23; Ta -1.81 0.07 1.92; Ta 1.51 0.12 -2.32; Ta 2.65 0.90 0.56; Ta -1.12 -2.49 0.93; Ta 0.79 2.57 -1.10; Ta 0.45 1.84 2.26; Ta -1.56 0.55 -2.52; Ta -3.25 -0.48 -0.51; Ta 0.86 -1.56 2.81"}, "at_the_top": {"neighbours": {"Si": {"count": 2, "shortest_Å": 2.57, "mean_Å": 2.61}, "Ta": {"count": 7, "shortest_Å": 2.74, "mean_Å": 3.02}}, "charge_e": -0.76, "volume_Å³": 20.6, "moment_μB": 0.0, "atoms_near": "Si -1.63 -0.80 -1.82; Si 2.33 -0.23 -1.25; Ta 1.68 2.10 0.52; Ta -0.28 -0.72 2.71; Ta 0.34 1.14 -2.56; Ta -2.26 -1.60 0.64; Ta 2.93 -0.33 1.31; Ta -2.75 0.84 1.56; Ta -0.67 2.72 1.95; Si 1.63 -2.35 2.05; Si 1.43 1.32 2.99"}, "moving_most_across_the_top": "the guest", "at_the_end": {"neighbours": {"Si": {"count": 3, "shortest_Å": 2.49, "mean_Å": 2.68}, "Ta": {"count": 8, "shortest_Å": 2.85, "mean_Å": 3.01}}, "charge_e": -0.79, "volume_Å³": 19.7, "moment_μB": 0.0}, "jump_Å": 2.46, "neighbours_left_behind": 6, "other_atoms_that_moved_over_1_Å": [], "band": [[0.0, 0.0], [0.4, 0.19], [0.9, 0.56], [1.5, 0.74], [2.0, 0.5], [2.3, 0.19], [2.5, 0.1]], "moved_with_spin": false, "rise_in_the_cell's_pressure_from_start_to_top_GPa": -0.19, "estimated_change_at_a_relaxed_volume_eV": {"barrier": -0.01}}}, {"hop": 2, "cell": 1, "between_sites_of": "Ta", "barrier_eV": {"r²SCAN": 0.9, "PBEsol": 0.83, "RPBE": 0.82}, "end_over_start_eV": {"r²SCAN": -0.14, "PBEsol": -0.32, "RPBE": -0.14}, "substitution_energy_eV": {"r²SCAN": 0.1, "PBEsol": -0.17, "RPBE": -0.03}, "binding_to_the_vacancy_eV": {"r²SCAN": 0.49, "PBEsol": 0.41, "RPBE": 0.43}, "activation_over_the_host's_own_atom_eV": {"r²SCAN": -0.2, "PBEsol": -0.08, "RPBE": -0.16}, "barrier_of_the_host's_own_atom_eV": {"r²SCAN": 0.61, "PBEsol": 0.51, "RPBE": 0.55}, "vacancy's_formation_energy_with_no_guest_eV": {"r²SCAN": 3.33, "PBEsol": 3.31, "RPBE": 3.03}, "log10_of_the_hop's_rate_per_s": {"100 °C": {"r²SCAN": 0.7, "PBEsol": 1.6, "RPBE": 1.8, "spread": 1.1}, "400 °C": {"r²SCAN": 6.4, "PBEsol": 6.9, "RPBE": 7.0, "spread": 0.6}}, "in_r²SCAN": {"with_no_vacancy": {"distance_from_the_site_Å": 0.3, "neighbours": {"Si": {"count": 3, "shortest_Å": 2.35, "mean_Å": 2.47}, "Ta": {"count": 10, "shortest_Å": 2.78, "mean_Å": 3.11}}, "volume_Å³": 18.8, "moment_μB": 0.0}, "at_the_start": {"neighbours": {"Si": {"count": 3, "shortest_Å": 2.39, "mean_Å": 2.45}, "Ta": {"count": 9, "shortest_Å": 2.72, "mean_Å": 3.15}}, "charge_e": -1.02, "volume_Å³": 19.9, "moment_μB": 0.0, "atoms_near": "Si 1.89 0.17 1.45; Si -1.94 1.22 0.79; Si -1.33 -0.81 -2.01; Ta 0.62 -2.44 -1.03; Ta 2.25 1.48 -1.18; Ta -0.07 2.05 2.25; Ta -0.26 2.91 -0.87; Ta -2.83 -1.23 0.10; Ta -1.59 -0.72 2.66; Ta 0.97 -2.25 2.30; Ta -2.67 1.39 -1.61; Ta 3.22 -0.95 -1.05"}, "at_the_top": {"neighbours": {"Si": {"count": 3, "shortest_Å": 2.38, "mean_Å": 2.69}, "Ta": {"count": 5, "shortest_Å": 2.62, "mean_Å": 2.89}}, "charge_e": -0.79, "volume_Å³": 20.1, "moment_μB": 0.0, "atoms_near": "Si -1.78 -1.31 -0.87; Ta 2.15 1.42 0.51; Ta 0.42 -2.70 0.40; Si -1.93 0.74 1.84; Ta -0.59 2.76 0.14; Si 1.46 -0.33 2.50; Ta 2.88 -1.13 0.06; Ta -2.92 1.01 -0.46; Si -1.40 1.87 -2.27"}, "moving_most_across_the_top": "the guest", "at_the_end": {"neighbours": {"Si": {"count": 2, "shortest_Å": 2.41, "mean_Å": 2.53}, "Ta": {"count": 9, "shortest_Å": 2.77, "mean_Å": 3.06}}, "charge_e": -0.83, "volume_Å³": 19.4, "moment_μB": 0.0}, "jump_Å": 2.46, "neighbours_left_behind": 6, "other_atoms_that_moved_over_1_Å": [], "band": [[0.0, 0.0], [0.0, 0.08], [0.1, 0.12], [0.7, 0.57], [1.2], [1.9, 0.47], [2.4, -0.05], [2.5, -0.07]], "moved_with_spin": false, "rise_in_the_cell's_pressure_from_start_to_top_GPa": 0.07, "estimated_change_at_a_relaxed_volume_eV": {"barrier": 0.0}}}, {"hop": 3, "cell": 2, "between_sites_of": "Ta", "barrier_eV": {"r²SCAN": 0.8, "PBEsol": 0.76, "RPBE": 0.71}, "end_over_start_eV": {"r²SCAN": -0.85, "PBEsol": -0.95, "RPBE": -0.88}, "substitution_energy_eV": {"r²SCAN": -0.65, "PBEsol": -0.77, "RPBE": -0.63}, "binding_to_the_vacancy_eV": {"r²SCAN": 0.35, "PBEsol": 0.33, "RPBE": 0.37}, "activation_over_the_host's_own_atom_eV": {"r²SCAN": 0.04, "PBEsol": 0.11, "RPBE": -0.07}, "barrier_of_the_host's_own_atom_eV": {"r²SCAN": 0.41, "PBEsol": 0.32, "RPBE": 0.41}, "vacancy's_formation_energy_with_no_guest_eV": {"r²SCAN": 3.22, "PBEsol": 3.25, "RPBE": 3.02}, "log10_of_the_hop's_rate_per_s": {"100 °C": {"r²SCAN": 2.1, "PBEsol": 2.7, "RPBE": 3.3, "spread": 1.2}, "400 °C": {"r²SCAN": 7.2, "PBEsol": 7.5, "RPBE": 7.8, "spread": 0.6}}, "in_r²SCAN": {"with_no_vacancy": {"distance_from_the_site_Å": 0.2, "neighbours": {"Si": {"count": 1, "shortest_Å": 2.33, "mean_Å": 2.33}, "Ta": {"count": 11, "shortest_Å": 2.57, "mean_Å": 2.96}}, "charge_e": -1.4, "volume_Å³": 18.9, "moment_μB": 0.0}, "at_the_start": {"neighbours": {"Si": {"count": 1, "shortest_Å": 2.37, "mean_Å": 2.37}, "Ta": {"count": 8, "shortest_Å": 2.54, "mean_Å": 2.83}}, "charge_e": -1.34, "volume_Å³": 20.7, "moment_μB": 0.0, "atoms_near": "Si -0.77 -0.80 -2.10; Ta 1.53 0.74 1.90; Ta -1.35 -0.43 2.33; Ta -1.25 1.95 -1.60; Ta 1.92 -2.09 0.17; Ta -2.79 -0.49 -0.43; Ta -1.16 -2.66 0.03; Ta 1.77 2.32 -0.38; Ta 1.70 -0.20 -2.44"}, "at_the_top": {"neighbours": {"Si": {"count": 1, "shortest_Å": 2.68, "mean_Å": 2.68}, "Ta": {"count": 6, "shortest_Å": 2.51, "mean_Å": 2.85}}, "charge_e": -0.86, "volume_Å³": 20.5, "moment_μB": 0.0, "atoms_near": "Ta 2.05 -0.38 1.40; Ta -0.82 1.23 -2.09; Si -0.21 -1.53 -2.19; Ta -0.81 -1.45 2.12; Ta -2.40 -1.36 -0.81; Ta 2.47 1.55 -0.68; Si -2.99 -0.17 1.45; Si 0.56 0.31 3.32; Ta -0.62 -3.42 -0.24; Ta 1.28 2.55 2.11; Ta 2.23 -0.97 -2.61"}, "moving_most_across_the_top": "the guest", "at_the_end": {"neighbours": {"Si": {"count": 2, "shortest_Å": 2.55, "mean_Å": 2.73}, "Ta": {"count": 10, "shortest_Å": 2.64, "mean_Å": 3.06}}, "charge_e": -0.93, "volume_Å³": 19.7, "moment_μB": 0.0}, "jump_Å": 2.55, "neighbours_left_behind": 4, "other_atoms_that_moved_over_1_Å": [], "band": [[0.0, 0.0], [0.2, 0.08], [0.6, 0.37], [1.1, 0.82], [1.7, 0.05], [2.2, -0.65], [2.5, -0.82]], "moved_with_spin": false, "rise_in_the_cell's_pressure_from_start_to_top_GPa": -0.03, "estimated_change_at_a_relaxed_volume_eV": {"barrier": 0.0}}}, {"hop": 4, "cell": 3, "between_sites_of": "Ta", "barrier_eV": {"r²SCAN": 0.45, "PBEsol": 0.45, "RPBE": 0.41}, "end_over_start_eV": {"r²SCAN": 0.01, "PBEsol": 0.02, "RPBE": 0.03}, "substitution_energy_eV": {"r²SCAN": -0.04, "PBEsol": -0.24, "RPBE": -0.11}, "binding_to_the_vacancy_eV": {"r²SCAN": -0.02, "PBEsol": -0.05, "RPBE": -0.01}, "activation_over_the_host's_own_atom_eV": {"r²SCAN": -0.36, "PBEsol": -0.26, "RPBE": -0.36}, "barrier_of_the_host's_own_atom_eV": {"r²SCAN": 0.83, "PBEsol": 0.76, "RPBE": 0.78}, "vacancy's_formation_energy_with_no_guest_eV": {"r²SCAN": 1.88, "PBEsol": 1.84, "RPBE": 1.73}, "log10_of_the_hop's_rate_per_s": {"100 °C": {"r²SCAN": 6.9, "PBEsol": 6.8, "RPBE": 7.4, "spread": 0.6}, "400 °C": {"r²SCAN": 9.8, "PBEsol": 9.8, "RPBE": 10.1, "spread": 0.3}}, "in_r²SCAN": {"with_no_vacancy": {"distance_from_the_site_Å": 0.1, "neighbours": {"Si": {"count": 4, "shortest_Å": 2.36, "mean_Å": 2.61}, "Ta": {"count": 9, "shortest_Å": 2.67, "mean_Å": 3.04}}, "charge_e": -0.98, "volume_Å³": 17.8, "moment_μB": 0.0}, "at_the_start": {"neighbours": {"Si": {"count": 3, "shortest_Å": 2.33, "mean_Å": 2.51}, "Ta": {"count": 8, "shortest_Å": 2.78, "mean_Å": 3.07}}, "charge_e": -0.88, "volume_Å³": 19.0, "moment_μB": 0.0, "atoms_near": "Si -0.28 -0.72 2.20; Si -0.37 -0.75 -2.37; Si 2.67 0.34 0.00; Ta 1.02 2.55 0.42; Ta -2.69 -0.57 0.98; Ta 2.00 -1.69 -1.49; Ta 1.68 1.18 -2.23; Si -0.62 2.52 -1.56; Ta -1.87 2.31 0.84; Ta -2.67 0.45 -1.53; Ta 1.86 -2.09 1.54; Ta 2.21 0.66 2.51"}, "at_the_top": {"neighbours": {"Si": {"count": 2, "shortest_Å": 2.33, "mean_Å": 2.35}, "Ta": {"count": 7, "shortest_Å": 2.69, "mean_Å": 3.08}}, "charge_e": -0.95, "volume_Å³": 19.9, "moment_μB": 0.0, "atoms_near": "Si 0.10 0.26 2.31; Si -0.06 0.06 -2.37; Ta -2.42 0.25 1.15; Ta 2.35 -0.89 -1.39; Ta 0.46 -2.92 -0.27; Ta 2.20 -1.21 1.69; Ta -2.43 1.21 -1.40; Si 2.97 1.10 0.19; Ta 1.95 1.95 -2.01; Ta 1.28 3.21 0.62; Si -0.32 3.28 -1.38; Ta -0.37 -2.39 2.63; Ta -2.24 -1.49 -2.36; Ta -1.57 3.06 1.01"}, "moving_most_across_the_top": "the guest", "at_the_end": {"neighbours": {"Si": {"count": 2, "shortest_Å": 2.4, "mean_Å": 2.49}, "Ta": {"count": 9, "shortest_Å": 2.65, "mean_Å": 3.04}}, "charge_e": -0.91, "volume_Å³": 19.6, "moment_μB": 0.0}, "jump_Å": 1.87, "neighbours_left_behind": 5, "other_atoms_that_moved_over_1_Å": [], "band": [[0.0, 0.0], [0.1, 0.02], [0.4, 0.21], [0.9, 0.43], [1.2, 0.34], [1.5, 0.15], [1.7, 0.04], [1.9, -0.01]], "moved_with_spin": false, "rise_in_the_cell's_pressure_from_start_to_top_GPa": 0.16, "estimated_change_at_a_relaxed_volume_eV": {"barrier": 0.01}}}], "run_times": ["r²SCAN relaxations and elastic bands in our DFT code, for a hop into a vacancy, 3 runs (99 atoms): 36 to 43 s each on one H200.", "searches for lower electronic states, and single points in r²SCAN, PBEsol and RPBE, in our DFT code, 6 runs (99 to 100 atoms): 44 to 132 s each on one H200.", "a search for paths on the learned potential PET-MAD-S 1.6, 4 runs (99 atoms): 491 to 673 s each on 4 vCPUs (AMD EPYC).", "r²SCAN relaxations and elastic bands in our DFT code, for a hop into a vacancy, 5 runs (99 atoms): 30 to 53 s each on one H100.", "searches for lower electronic states, and single points in r²SCAN, PBEsol and RPBE, in our DFT code, 9 runs (99 to 100 atoms): 52 to 177 s each on one H100.", "r²SCAN relaxations in our DFT code, of a guest on the host's site, 4 runs (100 atoms): 252 to 780 s each on 8 vCPUs (Intel Xeon).", "r²SCAN relaxation of an element's crystal in our DFT code, 2 runs (1 atoms): 9 to 11 s each on 8 vCPUs (AMD EPYC).", "PBEsol relaxation of an element's crystal in our DFT code, 2 runs (1 atoms): 8 to 9 s each on 8 vCPUs (AMD EPYC).", "RPBE relaxation of an element's crystal in our DFT code, 2 runs (1 atoms): 8 to 9 s each on 8 vCPUs (AMD EPYC)."]}